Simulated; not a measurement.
{"formula": "Sr5ZrTi4O15", "space_group": "R-3m", "property": "band gap under pressure", "method": {"name": "r²SCAN, from cells of slightly less and more volume with the shape and atoms relaxed, at 0 K", "program": "dft", "known_error": "In our tests of r²SCAN on nine mostly stiff crystals without moments, the gap's dE/d ln V was on average 1.0 eV from the measured one and its dE/dP 7 meV per GPa, though a soft crystal's error per GPa can be many times that."}, "notes": ["The remaining notes are on the crystal's structure and ground state.", "The gap in r²SCAN is typically 20 to 30% too narrow, by our tests."], "caution": "Some of these results are doubtful; see the notes after them.", "structure": {"cell": {"a": 5.588, "c": 34.314}, "sites": [["Sr", "3a", 0, 0, 0], ["Sr", "6c", 0, 0, 0.2027], ["Sr", "6c", 0, 0, 0.3979], ["Zr", "3b", 0, 0, 0.5], ["Ti", "6c", 0, 0, 0.0983], ["Ti", "6c", 0, 0, 0.3004], ["O", "9e", 0.5, 0, 0], ["O", "18h", 0.1617, 0.8383, 0.1312], ["O", "18h", 0.1658, 0.8342, 0.7321]], "relaxed_in": "r²SCAN", "starting_structure": "a calculated one from the Materials Project"}, "values": {"gap_slope_with_pressure_meV_per_GPa": 13.1, "gap_slope_with_log_volume_eV": -2.4, "least_direct_gap_slope_with_log_volume_eV": null, "hydrostatic_bulk_modulus_GPa": 182}, "ground_state": {"method": "r²SCAN", "program": "dft", "energy_above_hull_meV_per_atom": 15, "band_gap_eV": 2.44, "magnetic_order": "none"}, "notes_on_the_results": {"notes": ["With 2% less and more volume (steps of 0.02 in ln V), and the shape and atoms relaxed, the pressure changes by +3.81 and −3.48 GPa, which is a bulk modulus of 182 GPa. Each 1% of volume changes a by 0.33% and c by 0.34%.", "The r²SCAN gap changes by +48 meV when squeezed and by −48 meV when stretched, so dE/d ln V is −2.40 eV and dE/dP is 13.1 meV per GPa.", "The least direct gap is given no slope, since the cell folds the bands of a smaller one.", "Its elastic constants didn't settle whether the structure is mechanically stable, and these results are for it with its symmetry kept.", "The remaining notes are on the crystal's structure and ground state.", "Only estimates put some other structures of this formula higher, so one may still be lower. They rest partly on a stored DFT result in the DFT code's r²SCAN+rVV10, shifted by a fit to the scale of the DFT code's r²SCAN, and partly on a structure that a learned potential relaxed, and DFT didn't."]}, "run_times": {"this_property": ["r²SCAN relaxation in a fixed cell, 5 runs (25 atoms, 196 k-points): from 14 s (4 steps) to 28 s (6 steps) on 16 vCPUs (AMD EPYC), summing to 1.7 min.", "r²SCAN single point with band energies, 3 runs (25 atoms, 32 k-points): from 14 s (bands at 16 k-points) to 21 s (bands at 20 k-points) on 4 vCPUs (AMD EPYC), summing to 55 s.", "Together these used 31 vCPU-minutes."]}}